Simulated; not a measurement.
{"formula": "Mn3B2", "space_group": "P4/mbm", "property": "electric field gradients and quadrupole couplings", "method": {"name": "r²SCAN", "program": "dft", "known_error": "In our tests on 74 crystals, none a known magnet or with a U, 83 quadrupole couplings lay typically 10% from the measured ones, but small ones can be far off, and in four salts with nearly degenerate d orbitals Fe's Mössbauer splittings were mostly 1.6 to 3 times too large."}, "notes": ["The gradients are for atoms at rest. Vzz is the tensor's principal value of largest size. A coupling is the size of eQVzz/h, for the isotope's tabulated quadrupole moment Q (Stone, IAEA, INDC(NDS)-0833, 2021). A site's number counts its element's sites in the structure's order.", "The gradients are those of the magnetic state, whose order, uneven filling of the orbitals or slight distortion can give a site a gradient or an asymmetry that the structure's symmetry forbids. Where it makes a site's atoms differ, the largest is given. An NQR line leaves out the hyperfine field of that order, which would split it.", "The remaining notes are on the crystal's structure and ground state.", "r²SCAN can give a metal moments that are too large, or that the real one lacks, and can choose the wrong order."], "caution": "Some of these results are doubtful; see the notes after them.", "values": {"sites": {"Mn1": {"Vzz_1e21_V_per_m2": 0.01}, "Mn2": {"Vzz_1e21_V_per_m2": -2.02, "asymmetry": 0.29, "isotope": "55Mn", "quadrupole_coupling_size_MHz": 16.1, "highest_NQR_line_MHz": 4.75}, "B": {"Vzz_1e21_V_per_m2": -0.23, "asymmetry": 0.25, "Vzz_axis": "at right angles to c", "isotope": "11B", "quadrupole_coupling_size_MHz": 0.226, "highest_NQR_line_MHz": 0.114}}}, "structure": {"cell": {"a": 5.468, "c": 2.959}, "sites": [["Mn", "2a", 0, 0, 0], ["Mn", "4h", 0.1726, 0.6726, 0.5], ["B", "4g", 0.3824, 0.8824, 0]], "relaxed_in": "r²SCAN", "starting_structure": "a calculated one from the Open Quantum Materials Database"}, "ground_state": {"method": "r²SCAN", "program": "dft", "energy_above_hull_meV_per_atom": 78, "magnetic_order": "ferromagnetic"}, "notes_on_the_results": {"notes": ["By Löwdin's projections, B's p orbital along the axis of Vzz holds 0.98 electrons, and the two across it 0.91 each on average. These counts move charge from anions to cations, so they compare only between sites with like neighbours, and to about 0.03 electron. In our tests an imbalance of under 0.2 electron followed the gradient poorly.", "At Mn1 and Mn2, a coarser mesh of k-points may change the gradient by up to a quarter, or by 0.04 × 10²¹ V/m² where it is small.", "At Mn1 the asymmetry comes out as 0.00, and 55Mn's coupling and highest NQR line as 0.102 and 0.03 MHz. Only Vzz is given as a value, and it shows only that the gradient is near zero, since in a metal so small a one may be mostly the k-mesh's noise."]}, "run_times": {"this_property": ["r²SCAN single point with electric field gradients, 2 runs (10 atoms, spin-polarised): 48 s (2,106 k-points) and 56 s (4,356 k-points) on 16 vCPUs (AMD EPYC).", "r²SCAN single point (10 atoms, 1,000 k-points, spin-polarised): 83 s on 4 vCPUs (AMD EPYC).", "Together these used 33 vCPU-minutes."]}}